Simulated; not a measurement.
{"formula": "ZrPt2In7", "space_group": "I4/mmm", "property": "optical response and colour of a metal", "method": {"name": "r²SCAN", "program": "dft", "known_error": "In our tests on 21 metals, its reflectance near 633 nm missed the measured one by 4 percentage points in the median, but by 19 to 28 in copper, TiN and AuAl₂, and in an earlier test by 38 in VN."}, "notes": ["The spectrum is that of independent particles, without local fields or spin–orbit coupling. The free electrons' damping isn't calculated, but taken as 0.1 eV. The transitions between bands are smeared by 0.1 eV, and their lifetimes, which would smooth peaks and dips, are left out.", "A reflectance is a flat surface's at normal incidence, and the colour is that of its mirror reflection in daylight. They and ε are means over polarisations. The film is free-standing and has that mean ε, and the sunlight is AM1.5G. The sphere is far smaller than the wavelength, and a value for a range is a mean over photon energy. The dip is the lowest clear local minimum from 390 to 750 nm, and its place is only rough.", "The lowest plasmon is taken as the first energy at which ε₁ rises through zero with an ε₂ under 2, or under 5 if that zero is sharp. The strongest peak of energy loss can lie far higher. Over 8 eV ε₁ often grazes zero, so the plasmon can be many eV wide, and another zero could have counted. Its energy hasn't been tested against measurement."], "structure": {"cell": {"a": 4.545, "c": 21.33}, "sites": [["Zr", "2a", 0, 0, 0], ["Pt", "4e", 0, 0, 0.1728], ["In", "2b", 0, 0, 0.5], ["In", "4d", 0, 0.5, 0.25], ["In", "8g", 0, 0.5, 0.1029]], "relaxed_in": "r²SCAN", "starting_structure": "a calculated one, made by putting other elements into a structure from the Materials Project or the Crystallography Open Database and relaxing it with the learned potential PET-OMat"}, "values": {"unscreened_plasma_energy_of_free_electrons_eV": 5.13, "least_unscreened_plasma_energy_over_polarisations_eV": 3.61, "polarisation_of_plasmon_and_onset": "across c", "lowest_plasmon_eV": 12.56, "interband_onset_eV": null, "reflectance_percent": {"450 nm": 56, "550 nm": 59, "633 nm": 55, "650 nm": 55}, "permittivity_at_633_nm": {"ε1": 3.5, "ε2": 26}, "dip_in_reflectance": {"wavelength_nm": 670, "reflectance_percent": 54}, "interband_ε2": {"0.5 eV": 46, "0.75 eV": 28, "1 eV": 20, "1.25 eV": 24, "1.5 eV": 25, "2 eV": 27, "3 eV": 17, "5 eV": 6.5}, "colour_CIELAB": {"L*": 81, "a*": -3, "b*": 2, "C*": 4}, "sunlight_absorbed_by_an_opaque_piece_percent": 39, "daylight_through_a_10_nm_film_percent": 16, "width_of_hyperbolic_range_eV": 0.0, "absorption_of_a_small_sphere_in_water_um2_per_um3": {"400 to 700 nm": 13, "700 to 1350 nm": 5.5}, "mean_interband_ε2_from_800_to_2500_nm": 26}, "ground_state": {"method": "r²SCAN", "program": "dft", "energy_above_hull_meV_per_atom": 18, "magnetic_order": "none"}, "notes_on_the_results": {"notes": ["The free electrons' plasma energy is 5.13 eV (5.7 across c and 3.6 along c). The plasmon is given for light polarised across c, where the crystal conducts best. That polarisation's ε₁ first rises through zero at 1.74 eV, but with an ε₂ of 19 that is too damped to count as a plasmon. The lowest zero that is sharp, or has little loss, is the plasmon at 12.56 eV.", "Up to 8 eV, the mean ε₂ of the transitions between bands has a local peak of 27 at 2.1 eV. For light polarised across c, the ε₂ of the transitions between bands is already over 1 at 0.3 eV, the lowest energy that is looked at, so no onset is given. A clear window, in which it stays under 1 just above the plasmon, is looked for only where the plasmon lies under 5 eV.", "At 633 nm, depending on the polarisation, it reflects 52% across c and 62% along c, a contrast of 9 points by the unrounded values.", "The absorption of a small sphere of it in water has no strong, clear peak between 0.5 and 5 eV, but rises to 82 μm² per μm³ by 5 eV. The sphere's plasmon needs ε₁ near −3.5 and a small ε₂.", "From 0.79 eV to 1.74 eV, ε₁ is negative for one polarisation and positive for another, and that is the widest of several such stretches. But to count as hyperbolic it has to be larger in size than ε₂ in both, and no such range is 0.05 eV wide. Within that stretch it comes nearest at 1.12 eV, where ε is −11 + 20i across c and 15 + 28i along c."]}, "run_times": {"this_property": ["r²SCAN single point with independent-particle optics (10 atoms, 256 k-points, 128-point k-mesh for the optics, 149 bands, k·p interpolation between the k-points): 98 s on 4 vCPUs (AMD EPYC)."]}}